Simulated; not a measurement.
{"formula": "AgCu3O4", "space_group": "P4_2/m", "property": "orbital make-up of the electronic states", "method": {"name": "r²SCAN+U (U = 3 eV on Cu), with Löwdin's projections of the states", "program": "our DFT code", "known_error": "In our tests on eleven compounds of Cr to Ni, VASP's U, which acts on other orbitals than our DFT code's, gave the d states 1 to 9 points more of the valence edge, in one made the lowest empty state another band's, and moved the d states' centre up by up to 0.4 eV and the anion's p down by up to 0.6 in the five where those were compared, while another choice of orbitals often changes a share by 10 to 60% of itself."}, "notes": ["Our DFT code projects the states on free atoms' orbitals, made orthogonal by Löwdin's method, and our own script averages over energy, so counts and shares are approximate.", "A shell's centre is the mean energy of the middle 80% of its filled states, over all its element's atoms, and its marks are the means around their 10% and 90% points. Its count includes its share of the bonds, so a formally empty shell has one too.", "What a shell has below the lowest energy that is counted, as in the 2s bands of N, O and F, is left out, so its count can be short.", "Energies are from the valence-band top, and states are counted down to −12 eV. A shell may have gaps between its marks, so its centre is a mean and needn't be a level. Weight in a distant band can pull a mark far out, and the centre too.", "The U lowers the filled states of the shell that it acts on and raises the empty ones, so these figures depend on its size.", "The shares of the highest filled and the lowest empty state are means over any states that are degenerate with them. Those within 0.3 eV can differ, since a flatter band nearby can outweigh that state.", "The rest of the states lies in shells that aren't named, such as most elements' outer s, or in no orbital, as between the atoms. Most metals' empty p shells aren't projected on, so their neighbours' counts and shares take in part of that weight.", "The remaining notes are on the crystal's structure and ground state.", "r²SCAN+U can choose the wrong magnetic order, or give one to a crystal that really has none.", "Where Cu is beyond divalent, the gap and the moments can be false: r²SCAN with a U gave both to LaCuO₃, whose films are paramagnetic metals (Wang et al., arXiv:2504.07369, 2025)."], "caution": "The crystal's structure or ground state is in some doubt; see the notes after the results.", "structure": {"cell": {"a": 5.633, "c": 5.497}, "sites": [["Ag", "2e", 0, 0, 0.25], ["Cu", "2c", 0, 0.5, 0], ["Cu", "4j", 0.4455, 0.2616, 0], ["O", "8k", 0.1958, 0.3331, 0.2381]], "relaxed_in": "r²SCAN+U (U = 3 eV on Cu)", "starting_structure": "a calculated one, made by putting other elements into a structure from the Materials Project or the Crystallography Open Database and relaxing it with the learned potential PET-OMat"}, "values": {"filled_shells": {"Ag 4d": {"electrons_per_atom": 9.5, "centre_eV": -4.12, "lower_mark_eV": -6.1, "upper_mark_eV": -2.0}, "Cu 3d": {"electrons_per_atom": 9.2, "centre_eV": -4.11, "lower_mark_eV": -6.3, "upper_mark_eV": -2.3}, "O 2p": {"electrons_per_atom": 5.1, "centre_eV": -3.84, "lower_mark_eV": -6.6, "upper_mark_eV": -1.1}}, "shares_within_0.3_eV_of_the_valence_band_top_percent": {"O 2p": 67, "Cu 3d": 17, "Ag 4d": 13, "the rest": 3}, "shares_within_0.3_eV_of_the_conduction_band_bottom_percent": {"O 2p": 52, "Ag 4d": 31, "Cu 3d": 11, "the rest": 6}, "shares_of_the_highest_filled_state_percent": {"O 2p": 72, "Cu 3d": 16, "Ag 4d": 10, "the rest": 1}, "shares_of_the_lowest_empty_state_percent": {"O 2p": 50, "Ag 4d": 38, "Cu 3d": 4, "the rest": 8}}, "ground_state": {"method": "r²SCAN+U", "program": "our DFT code", "energy_above_hull_meV_per_atom": 43, "magnetic_order": "antiferromagnetic"}, "notes_on_the_results": {"notes": ["The remaining notes are on the crystal's structure and ground state.", "In its magnetic order, a distortion shifts atoms by up to 0.02 Å, which is averaged out in the structure that is given.", "The electrons with a U may settle in several states, and this is the lowest that a search found in this cell.", "The crystal has moments on Ag, which has no U, and in our tests on such compounds the gap in r²SCAN+U was typically a third of HSE06's."]}, "run_times": {"this_property": ["Our DFT code, r²SCAN+U single point with density of states (32 atoms, 96 k-points, 490-point k-mesh for the density of states, spin-polarised): 14 min on 16 vCPUs (AMD EPYC)."]}}